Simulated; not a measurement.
{"formula": "CrTiO4", "space_group": "C2/m", "property": "magnetocrystalline anisotropy and orbital moments", "method": {"name": "r²SCAN with spin–orbit coupling, in the projected form, by second variation", "program": "dft", "known_error": "Our tests hardly cover such a crystal, and so don't give its error. r²SCAN has no unique form for spins that can tilt. On 60 random magnets with small cells, in the DFT code but with older PAW data and coarser k-meshes, the spin–orbit part in its multicollinear form, which we trust less, differed from the projected form's by a median of 21%, and had the other sign for 6. In the projected form, second variation came within 10% of self-consistent runs for 56 of the 58 of those that had both."}, "notes": ["The anisotropy field is 2K/M, the magnetic hardness is √(K/μ₀M²), and the bound on the energy product is for a coercivity as large as that field.", "The anisotropy is for 0 K, and includes the dipolar energy. We haven't tested the orbital moments against measurements.", "An element's sites are numbered as they come in the structure.", "The remaining notes are on the crystal's structure and ground state.", "r²SCAN+U can choose the wrong magnetic order, or give one to a crystal that really has none."], "caution": "Some of these results are doubtful; see the notes after them.", "structure": {"cell": {"a": 12.256, "b": 3.677, "c": 6.397, "beta": 107.14}, "sites": [["Cr", "4i", 0.1987, 0, 0.2948], ["Ti", "4i", 0.0983, 0, 0.7097], ["O", "4i", 0.0584, 0, 0.3723], ["O", "4i", 0.1348, 0, 0.0194], ["O", "4i", 0.2626, 0, 0.6417], ["O", "4i", 0.3566, 0, 0.2764]], "relaxed_in": "r²SCAN+U (U = 1 eV on Cr and 1.4 eV on Ti)", "starting_structure": "a calculated one from the Alexandria database"}, "values": {"anisotropy_constant_MJ_per_m3": 0.22, "anisotropy_energy_meV_per_magnetic_atom": 0.095, "easy_axis": "[0.17 0 1]", "hard_axis": "[1 0 −0.08]", "direction_is_clear_of_the_known_error": null, "anisotropy_field_T": 1.6, "magnetic_hardness_parameter": 1.56, "bound_on_the_energy_product_kJ_per_m3": 23, "spin_magnetisation_T": 0.34, "orbital_moments_μB": {"spins along [0.17 0 1]": {"Cr": -0.041, "Ti": -0.002, "O2": 0.008}, "spins along b": {"Cr": -0.032, "Ti": -0.002, "O2": -0.002}}}, "ground_state": {"method": "r²SCAN+U", "program": "dft", "energy_above_hull_meV_per_atom": 85, "magnetic_order": "ferromagnetic"}, "notes_on_the_results": {"notes": ["These values may be far off, even in sign, since it is an insulator whose Cr has 2 of one spin's d orbitals, and none of the other's, over 80% full.", "Spin–orbit coupling is added to the collinear state by second variation. In r²SCAN the spin moments within atomic spheres are Cr 1.58, Ti 0.06, O2 −0.12 μB. This calculation leaves out the U, so its moments and gap differ from the ground state's. Without spin–orbit coupling, and on a rough k-mesh, the gap is about 0.4 eV.", "The easiest direction comes out as [0.17 0 1]. Spins along b cost 0.095 meV per magnetic atom more, and along [1 0 −0.08], the hardest, 0.302. The barrier between the first two is K = 0.221 MJ/m³, to within about 0.001 from the k-points and their smearing. In our tests on insulators semilocal functionals have missed by as much as this K, so which direction is easiest is in some doubt.", "In meV per magnetic atom, the energy along b less that along [0.17 0 1] is made of +0.103 from spin–orbit coupling in second variation and −0.008 from the dipolar fields between the atoms (without a sample's shape). Half the change in each element's spin–orbit energy is Cr +0.068, Ti +0.002, O +0.031. That splits what two elements cause together equally between them, and would add up to the first part if second order were exact.", "Orbital moments are means over a site's atoms, projected on orthogonalised (Löwdin) atomic orbitals, in second variation, and positive where parallel to the atom's spin.", "The dipolar part is summed over the spin density of the run without spin–orbit coupling. It leaves out each atom's field on itself, taking an atom to be all the points that lie nearest to it. With touching spheres as the atoms, it would be −0.011 meV per magnetic atom, in place of −0.008.", "In its projected form, r²SCAN sees the spin density only along the direction that is being tested, so a tilt of the spins away from that direction has no exchange field.", "The finest k-mesh has 1,080 points, with a smearing of 0.05 eV. The directions are compared by their free energies at that smearing. The PAW data and the cutoff, of 594 eV, are the defaults of the DFT code.", "The remaining notes are on the crystal's structure and ground state.", "Another structure of this formula, one from Alexandria in space group P2_1/c, lies 35 meV per atom below the crystal.", "In our tests on oxides of tetravalent or pentavalent Cr, so narrow a gap in r²SCAN with a U was typically a quarter of HSE06's. So it may be several times too narrow, though the only one that we could set against measurement was too wide."]}, "run_times": {"this_property": ["r²SCAN single point (12 atoms, 135 k-points, spin-polarised): 19 s on 4 vCPUs (Intel Xeon).", "NumPy and SciPy, dipolar sum over the spin density: 7 s on 4 vCPUs (Intel Xeon).", "r²SCAN single point with force-theorem magnetic anisotropy, continued from the converged state (12 atoms, 135 k-points, 1,080-point k-mesh for the non-self-consistent bands, spin-polarised): 2.4 min on 4 vCPUs (Intel Xeon).", "Together these used 11 vCPU-minutes."]}}